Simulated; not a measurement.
{"formula": "Li2SrGeS4", "space_group": "I-42m", "property": "point defect", "of": {"defect": "Mg on Li's site"}, "method": {"name": "HSE06 supercell at one k-point, with the atoms held where r²SCAN left them after a search in PBEsol, and corrected for its size", "program": "VASP 6.6.1, with our DFT code for the band gap and the permittivities, and pydefect 0.10.1 for the correction"}, "notes": ["Charges from +1 to −1 were calculated, in a supercell of 48 atoms whose images lie 10.2 Å apart. There, at one mean-value k-point, away from Γ, VASP relaxed twelve defect structures with PBEsol, and then, with r²SCAN, the best at each charge that the defect held. A relaxation stops, often at its first step in the second functional, once it is predicted to gain under 4 meV more in the first or 8 meV in the second, and that gain is counted. One that runs out of steps may have up to 50 meV left. The size correction (after Kumagai and Oba) uses a static permittivity of 8.7 to 9.9 by axis.", "This Mg has its usual valence at a charge of +1, so at −1 the last electrons may be trapped on the host's atoms beside it, or lie in its own 3s shell. Only the nearest neighbours are listed, so longer bonds may be left out.", "The remaining notes are on the crystal's structure and ground state.", "The gap in r²SCAN is typically 20 to 30% too narrow, by our tests."], "caution": "Some of these results are doubtful; see the notes after them.", "values": {"host_band_gap_eV": 3.25, "stable_charges": null, "transition_levels": [{"charges": "+1/-1", "above_valence_band_eV": null, "below_conduction_band_eV": null}]}, "structure": {"cell": {"a": 6.56, "c": 7.822}, "sites": [["Li", "4d", 0, 0.5, 0.25], ["Sr", "2a", 0, 0, 0], ["Ge", "2b", 0, 0, 0.5], ["S", "8i", 0.1959, 0.1959, 0.3379]], "relaxed_in": "r²SCAN", "starting_structure": "a measured one from the Crystallography Open Database"}, "ground_state": {"method": "r²SCAN", "program": "our DFT code", "energy_above_hull_meV_per_atom": 0, "magnetic_order": "none"}, "notes_on_the_results": {"notes": ["VASP then ran HSE06 on three of the defect's structures and on the perfect cell, with the atoms held. Those are the states that were stable in r²SCAN or might become so, and the hybrid hasn't tested any other charge. The valence-band top is the perfect cell's highest level, moved by r²SCAN's step from its k-point to the true top, and the gap of 3.2 eV is HSE06's by our DFT code.", "As the Fermi level rises through the gap, the defect's charge seems to go from +1 to −1. (+1/−1) isn't settled: at a charge of 0, the study in r²SCAN, with self-interaction taken out, traps its electron, and the hybrid binds it less than that study does, and by under 0.6 eV if at all, on a structure from that study. Whatever that state's energy, the charges +1 and −1 cross 3.16 eV above the valence-band top and 0.09 eV below the conduction-band bottom, so the donor level is at least that deep. The charge of −1 may not be stable at all, since the state at a charge of 0 may lie lower.", "Counting from the valence-band top, the study from r²SCAN's energies, in the same gap, has (+1/0) at 2.83 eV. That study's energy at a charge of 0 isn't plain r²SCAN's, whose self-interaction tends to spread a carrier. The trapped electron's energy is taken from its orbital, as calculated in the same structure without that carrier. Not all of that study's levels are settled.", "At a charge of +1, it has 4 S at 2.47 Å, where Li had 4 S at 2.47 Å. At a charge of −1, it has 5 S at 2.42 to 2.82 Å, where Li had 4 S at 2.47 Å, and lies 0.6 Å off the site, and one S atom has moved 1.1 Å away from the defect's site.", "With self-interaction taken out, the study in r²SCAN traps an electron 0.42 eV from the conduction-band bottom, at a charge of 0. Methods can differ by half an eV or more on such a carrier, even on one structure.", "At a charge of −1 the extra electrons spread widely from each of the search's usual starting structures that settled in PBEsol, whose conduction band lies too low. So four distorted starting structures were relaxed again at a k-point where that band lies 0.48 eV higher. The lowest structure that kept those electrons localised was relaxed in r²SCAN at the usual k-point, and kept them there too.", "These further numbers aren't settled. A state at a charge of 0 isn't counted, since a carrier is bound less than in r²SCAN with its self-interaction taken out. If it is counted, then by HSE06's own states, at +1, 0 and −1, (+1/0) lies 0.01 eV inside the conduction band.", "No starting structure put a second electron into the first one's distortion, so a state with two may lie lower than any here, which would deepen its level or add one.", "HSE06 often makes so wide a gap too narrow, by a few tenths of an eV or, in the widest, by over 2 eV, so levels may lie further from one edge or both than is given, and one just inside the true gap may be missed."], "on_the_method": {"known_error": "Twenty donors' levels were 0.13 eV from measured ones on average, but the eight deeper than 0.1 eV were 0.3 off and the worst 1.2."}}, "run_times": {"this_property": ["Our DFT code, r²SCAN single point (8 atoms, 75 k-points): 6 s on 4 vCPUs (Intel Xeon).", "Our DFT code, HSE06 single point with band energies (8 atoms, 75 k-points, bands at 3 k-points): 24 s on 16 vCPUs (AMD EPYC).", "Our DFT code, r²SCAN single point with band energies (8 atoms, 5×5×5 k-mesh, bands at 4 k-points): 5 s on 4 vCPUs (Intel Xeon).", "Our DFT code, r²SCAN DFPT Γ-point phonons, permittivity and Born charges with their ground state (8 atoms, 5×5×5 k-mesh, further k-points of its own for the field's response): 18 s on 16 vCPUs (AMD EPYC).", "pydefect, finite-size charge corrections, 17 runs: 1 to 3 s each on 4 vCPUs (AMD EPYC), summing to 38 s.", "Its runs, timed or not, include those on the perfect crystal, and the semilocal search for the defect's structures."]}}